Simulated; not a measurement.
{"formula": "K2CoAgH6", "space_group": "P-3m1", "property": "spin–orbit splittings at the band edges", "method": {"name": "r²SCAN with spin–orbit coupling", "program": "dft", "known_error": "In our tests on 11 semiconductors with no atom heavier than tellurium, r²SCAN's split-off energies were typically 5% under the measured ones (in Carrier and Wei, arXiv:cond-mat/0403409), while its gaps are usually too narrow, and its spin splittings have had only one test against measurement (Sakano et al., arXiv:1205.3005)."}, "notes": ["The bands, and so the gap, were made self-consistent with spin–orbit coupling, with no atom moved.", "The crystal has an inversion, which with time reversal keeps every level twofold, so no band's spins are split.", "Coordinates of k are in the reciprocal axes of the conventional cell.", "The remaining notes are on the crystal's structure and ground state.", "The gap in r²SCAN is typically 20 to 30% too narrow, by our tests."], "structure": {"cell": {"a": 5.613, "c": 5.073}, "sites": [["K", "2d", "1/3", "2/3", 0.2173], ["Co", "1a", 0, 0, 0], ["Ag", "1b", 0, 0, 0.5], ["H", "6i", 0.1331, 0.8669, 0.8296]], "relaxed_in": "r²SCAN", "starting_structure": "a calculated one from the Alexandria database"}, "values": {"r²SCAN_gap_without_the_coupling_eV": 2.12, "r²SCAN_gap_with_the_coupling_eV": 2.12, "valence_top_at": "Γ", "conduction_bottom_at": "near k = (0.5, 0.01, 0.5)", "valence_spin_splitting_meV": 0, "valence_spin_splitting_coefficient_α_eV_Å": 0, "conduction_spin_splitting_meV": 0, "conduction_spin_splitting_coefficient_α_eV_Å": 0}, "ground_state": {"method": "r²SCAN", "program": "dft", "energy_above_hull_meV_per_atom": 13, "magnetic_order": "none"}, "notes_on_the_results": {"notes": ["Without the coupling, neither edge is a threefold level that lies clear of the other bands, so no split-off energy is given."]}, "run_times": {"this_property": ["r²SCAN+SOC single point with band energies (10 atoms, 80 k-points, with a search for the band edges over many further k-points): 7 s on 16 vCPUs (Intel Xeon)."]}}